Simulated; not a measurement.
{"material": "amorphous SiO₂/largely crystalline HfO₂ with an oxide layer of 50% Sc and 50% Y", "family": "dipole layers between amorphous silica and largely crystalline hafnia", "design": {"dopant": "Y", "codopant": "Sc", "share": 50}, "added_cations_1e14_per_cm2": {"Sc": 3.63, "Y": 3.63}, "method": "Learned potentials made this structure. NEP89 quenched the two films, and PET-MAD relaxed them, and then, with every mass set to 25 u, melted the middle of the stack at 5000 K, held it at 3200 K for 4.5 ps, cooled it to 1400 K in 9 ps and then to 100 K, and relaxed it. r²SCAN at 500 eV (PAW, Γ point, dipole correction) then relaxed it for up to 12 steps, towards 0.12 eV/Å. Atoms tagged 0 stayed where the potentials put them, and those tagged 2 moved as one body. The undoped stacks' and crystalline oxides' values were calculated beforehand in the DFT code, with the same PAW files. A threshold shift is the vacuum step of a blank, which is the same stack with a layer of HfO₂, less this stack's.", "check_against_measurements": "This method missed its check: for six elements, differences between mean shifts were 0.32 V off, where 0.25 was allowed and predicting no change gives 0.44. That supports a large change's direction, and not its size. The other quantities are unchecked. Measured with Sc alone, in other stacks: −0.05 V for a whole film of its oxide, with fixed charge taken out (Adachi et al., ECS Transactions 11(4), 157, 2007). Measured with Y alone, in other stacks: −0.14 V for 0.1 nm of its oxide, and −0.22 V for 0.7 nm (Zheng et al., IEEE Transactions on Electron Devices, 2022).", "limits": "There is no silicon channel, gate metal or fixed charge, and the layer was put at the interface by hand. The potentials have no explicit long-range electrostatics. PET-MAD's energies favour large dipoles more than r²SCAN's do, so it probably exaggerates differences between layers. The slab's free faces can set its gap. The melt's height is fixed by an assumed volume for each oxide, which the added thickness mostly repeats.", "note": "This is one small glass. Its step scatters from glass to glass by 0.6 to 1.2 V, depending on the layer, so only the mean of many is a prediction. A state's shares are as the DFT code divides it among the atoms, and another division would give other shares.", "zero_of_the_shifts": "The blank only adds HfO₂ to HfO₂, which should shift nothing, yet its vacuum step lies 0.26 ± 0.05 V from that of the stack with no layer, for an unknown cause. So the zero of these shifts is unsure by about that much, and those from the blank were mostly more negative than the measured ones.", "threshold_shift_of_all_cells_V": {"mean": -0.287, "standard_error": 0.081, "cells": 128, "mean_from_the_stack_with_no_layer": -0.023}, "r2SCAN": {"vacuum_step_hafnia_less_silica_eV": 0.67, "slab_gap_eV": 4.032, "highest_filled_state_shares": {"Si": 0.0, "O": 0.95, "Hf": 0.03, "Sc": 0.01, "Y": 0.01}, "lowest_empty_state_shares": {"Si": 0.2, "O": 0.61, "Hf": 0.05, "Sc": 0.09, "Y": 0.05}, "threshold_shift_V": -1.066, "largest_force_left_eV_per_angstrom": 0.117, "dopants": {"Sc": {"effective_coordination_number": 5.14, "oxygen_bond_angstrom": 2.092, "share_of_its_oxygens_on_Si": 0.53, "share_of_its_oxygens_on_Hf": 0.47}, "Y": {"effective_coordination_number": 5.3, "oxygen_bond_angstrom": 2.276, "share_of_its_oxygens_on_Si": 0.42, "share_of_its_oxygens_on_Hf": 0.58}}, "Si_O_Si_bridges": 40, "oxygens_on_one_Si": 15, "O_O_bonds": 0}, "structure_from_the_learned_potentials": {"cell_angstrom": [10.5, 10.5, 30.0], "elements": "Si O O Si Si Si Si O O Si Si O Si O O O O O O Si O O Si O O O O Si O Si O Si O O O O O O Si O O O Si O Si O Si Si O Si O Si Si O O Si O O O O O O O Si O Si O O O O O O O O O O Hf O O O O O O Hf Hf O Hf Hf Hf Hf O Hf O O Hf Hf Hf O O O O O O Hf Hf O O O O O O O Hf O O Hf O O O O O Hf O Hf O O O O O O O Hf O Hf O Hf Hf O O O Hf O Hf Hf Sc Sc O Y O O O O Sc O Y Y Y O O Sc O O O O", "tags": "11100111110010101000110110011010100010101011100001110010100110110111010111121121121111111211121121112122112111212211122121112212122112112111221111111111111111111111", "positions_angstrom": [[9.017, 3.378, 11.986], [8.333, 2.827, 15.438], [0.444, 8.168, 10.814], [3.596, 3.694, 6.622], [5.059, 10.08, 8.442], [8.798, 5.527, 16.541], [7.198, 7.665, 11.041], [8.209, 0.957, 18.014], [10.131, 0.8, 14.776], [4.696, 1.149, 10.7], [6.963, 6.134, 8.209], [6.933, 4.547, 8.5], [9.838, 9.357, 10.908], [4.485, 0.013, 5.231], [4.485, 6.262, 12.795], [4.47, 0.942, 7.746], [10.363, 3.976, 11.294], [0.477, 1.61, 7.889], [4.698, 9.013, 7.294], [1.615, 8.083, 7.081], [0.77, 3.043, 13.583], [10.17, 5.767, 9.346], [4.222, 6.594, 6.575], [2.42, 2.753, 15.431], [7.898, 10.296, 13.914], [10.227, 4.294, 7.231], [6.672, 10.283, 8.608], [1.478, 7.259, 11.706], [3.251, 3.855, 13.01], [5.058, 1.201, 6.228], [5.896, 4.025, 12.676], [3.952, 9.093, 5.83], [10.056, 10.455, 9.729], [4.401, 7.62, 5.294], [2.312, 8.982, 5.871], [0.42, 6.954, 7.008], [10.076, 10.017, 12.373], [8.428, 6.353, 7.507], [4.21, 3.412, 9.704], [5.656, 6.439, 7.317], [7.709, 7.001, 12.443], [4.059, 3.789, 8.169], [2.331, 2.749, 13.773], [4.298, 4.648, 10.704], [7.207, 3.239, 9.41], [4.502, 2.638, 5.778], [7.608, 0.792, 7.709], [0.862, 3.185, 7.706], [8.03, 2.126, 8.581], [4.436, 7.83, 12.33], [3.435, 2.13, 10.357], [0.681, 4.817, 10.197], [9.959, 5.845, 7.747], [2.048, 3.235, 6.606], [5.63, 8.084, 11.238], [10.395, 0.1, 8.142], [7.058, 6.841, 9.646], [1.39, 3.783, 9.132], [3.802, 5.15, 5.973], [4.474, 10.229, 9.933], [5.349, 0.997, 12.09], [8.996, 0.065, 7.28], [8.302, 8.836, 10.748], [4.48, 4.694, 12.366], [0.916, 9.347, 7.881], [9.275, 0.494, 13.391], [5.696, 2.517, 9.789], [2.911, 8.043, 11.792], [6.688, 1.162, 6.393], [7.935, 3.537, 10.775], [2.917, 7.122, 7.489], [10.0, 5.719, 19.799], [3.514, 7.518, 21.071], [1.596, 0.687, 17.667], [1.203, 0.828, 20.267], [6.745, 0.268, 24.769], [4.398, 8.973, 16.77], [0.1, 2.732, 17.382], [8.675, 6.045, 23.129], [8.827, 4.496, 17.8], [8.577, 4.35, 13.213], [9.939, 4.004, 22.387], [6.212, 9.622, 15.926], [10.339, 0.707, 18.576], [6.781, 3.758, 14.44], [5.179, 7.336, 15.802], [3.141, 0.482, 19.057], [5.364, 6.684, 20.105], [0.186, 2.384, 21.404], [5.272, 5.845, 23.638], [9.038, 7.61, 21.035], [5.597, 2.286, 21.898], [0.829, 8.18, 20.155], [3.585, 9.436, 23.597], [6.852, 9.864, 19.641], [10.306, 5.953, 21.789], [7.611, 7.623, 22.422], [1.385, 3.707, 20.127], [6.518, 2.659, 20.018], [9.179, 9.97, 19.999], [6.657, 4.846, 24.612], [2.855, 1.198, 13.509], [0.377, 7.546, 22.892], [5.505, 9.887, 23.578], [0.434, 4.45, 18.552], [6.309, 8.398, 20.913], [7.419, 2.711, 22.679], [6.235, 6.043, 21.855], [3.89, 2.046, 18.108], [3.916, 5.162, 20.102], [1.997, 2.508, 22.513], [3.958, 0.35, 15.904], [2.749, 0.58, 22.341], [6.07, 7.915, 23.749], [9.25, 6.876, 17.279], [9.454, 7.952, 18.986], [6.213, 5.32, 18.814], [6.39, 0.3, 21.961], [4.631, 4.132, 22.615], [2.864, 9.099, 18.366], [3.518, 6.576, 24.14], [2.906, 4.102, 21.576], [5.123, 4.439, 15.272], [2.466, 7.421, 19.266], [8.553, 9.302, 23.04], [9.897, 0.836, 22.484], [4.459, 7.214, 18.289], [8.909, 2.432, 24.718], [10.056, 5.199, 15.527], [1.845, 5.671, 22.106], [4.465, 1.322, 23.165], [7.847, 2.873, 18.534], [5.846, 1.94, 14.792], [8.187, 0.961, 23.599], [7.502, 8.352, 18.653], [10.208, 9.316, 21.776], [8.311, 4.088, 23.814], [9.516, 2.466, 19.766], [3.986, 2.534, 20.624], [3.716, 10.39, 20.855], [2.468, 7.704, 22.896], [1.463, 9.635, 22.645], [4.824, 3.579, 19.022], [5.393, 5.695, 16.873], [9.419, 6.262, 13.464], [4.736, 0.414, 13.913], [6.222, 3.012, 17.384], [0.515, 7.573, 16.036], [4.85, 8.871, 13.508], [1.714, 5.841, 10.898], [2.376, 8.686, 15.797], [5.233, 10.122, 18.533], [10.316, 3.033, 15.345], [7.361, 5.544, 15.775], [7.5, 0.824, 15.887], [6.943, 8.168, 14.512], [1.822, 0.299, 15.541], [9.117, 7.656, 14.766], [1.418, 6.186, 17.954], [4.306, 2.708, 16.225], [0.776, 6.895, 13.115], [8.956, 1.85, 12.51], [3.92, 4.489, 17.445], [10.283, 9.261, 17.629]]}, "structure_after_r2SCAN": {"cell_angstrom": [10.5, 10.5, 30.0], "elements": "Si O O Si Si Si Si O O Si Si O Si O O O O O O Si O O Si O O O O Si O Si O Si O O O O O O Si O O O Si O Si O Si Si O Si O Si Si O O Si O O O O O O O Si O Si O O O O O O O O O O Hf O O O O O O Hf Hf O Hf Hf Hf Hf O Hf O O Hf Hf Hf O O O O O O Hf Hf O O O O O O O Hf O O Hf O O O O O Hf O Hf O O O O O O O Hf O Hf O Hf Hf O O O Hf O Hf Hf Sc Sc O Y O O O O Sc O Y Y Y O O Sc O O O O", "tags": "11100111110010101000110110011010100010101011100001110010100110110111010111121121121111111211121121112122112111212211122121112212122112112111221111111111111111111111", "positions_angstrom": [[9.029, 3.45, 11.974], [8.288, 2.932, 15.37], [0.4, 8.206, 10.807], [3.596, 3.694, 6.622], [5.059, 10.08, 8.442], [8.744, 5.636, 16.49], [7.167, 7.707, 11.023], [8.131, 1.095, 18.0], [10.147, 0.921, 14.734], [4.694, 1.163, 10.706], [6.963, 6.134, 8.209], [6.933, 4.547, 8.5], [9.799, 9.397, 10.908], [4.485, 0.013, 5.231], [4.445, 6.339, 12.739], [4.47, 0.942, 7.746], [10.372, 4.024, 11.269], [0.477, 1.61, 7.889], [4.698, 9.013, 7.294], [1.615, 8.083, 7.081], [0.74, 3.166, 13.523], [10.178, 5.786, 9.336], [4.222, 6.594, 6.575], [2.357, 2.871, 15.379], [7.883, 10.42, 13.944], [10.227, 4.294, 7.231], [6.672, 10.283, 8.608], [1.463, 7.312, 11.679], [3.232, 3.937, 12.96], [5.058, 1.201, 6.228], [5.879, 4.117, 12.61], [3.952, 9.093, 5.83], [10.045, 10.479, 9.721], [4.401, 7.62, 5.294], [2.312, 8.982, 5.871], [0.42, 6.954, 7.008], [10.02, 10.074, 12.364], [8.428, 6.353, 7.507], [4.216, 3.43, 9.706], [5.656, 6.439, 7.317], [7.664, 7.079, 12.44], [4.059, 3.789, 8.169], [2.295, 2.844, 13.721], [4.279, 4.701, 10.653], [7.211, 3.245, 9.41], [4.502, 2.638, 5.778], [7.608, 0.792, 7.709], [0.862, 3.185, 7.706], [8.03, 2.126, 8.581], [4.408, 7.904, 12.277], [3.441, 2.156, 10.365], [0.701, 4.85, 10.184], [9.959, 5.845, 7.747], [2.048, 3.235, 6.606], [5.598, 8.133, 11.17], [10.395, 0.1, 8.142], [7.061, 6.848, 9.641], [1.39, 3.783, 9.132], [3.802, 5.15, 5.973], [4.461, 10.251, 9.924], [5.359, 1.014, 12.086], [8.996, 0.065, 7.28], [8.267, 8.881, 10.718], [4.455, 4.773, 12.315], [0.916, 9.347, 7.881], [9.257, 0.583, 13.389], [5.7, 2.533, 9.789], [2.881, 8.123, 11.74], [6.688, 1.162, 6.393], [7.952, 3.572, 10.754], [2.917, 7.122, 7.489], [9.887, 5.825, 19.752], [3.431, 7.613, 21.03], [1.515, 0.803, 17.631], [1.107, 0.957, 20.221], [6.634, 0.372, 24.718], [4.337, 9.099, 16.748], [0.06, 2.868, 17.33], [8.564, 6.148, 23.078], [8.742, 4.596, 17.734], [8.566, 4.445, 13.167], [9.828, 4.108, 22.337], [6.08, 9.812, 15.78], [10.266, 0.825, 18.544], [6.738, 3.872, 14.387], [5.178, 7.485, 15.792], [3.055, 0.621, 19.021], [5.269, 6.784, 20.066], [0.082, 2.493, 21.377], [5.162, 5.948, 23.588], [8.937, 7.716, 20.988], [5.477, 2.407, 21.861], [0.74, 8.287, 20.114], [3.475, 9.54, 23.546], [6.794, 9.993, 19.603], [10.193, 6.06, 21.75], [7.501, 7.726, 22.372], [1.29, 3.825, 20.079], [6.411, 2.812, 19.998], [9.092, 10.085, 19.962], [6.547, 4.95, 24.562], [2.832, 1.297, 13.479], [0.267, 7.649, 22.842], [5.394, 9.991, 23.528], [0.338, 4.567, 18.515], [6.239, 8.49, 20.827], [7.308, 2.815, 22.628], [6.124, 6.14, 21.802], [3.795, 2.176, 18.041], [3.825, 5.25, 20.048], [1.886, 2.611, 22.463], [3.888, 0.49, 15.884], [2.639, 0.683, 22.291], [5.96, 8.019, 23.698], [9.186, 6.983, 17.233], [9.371, 8.054, 18.945], [6.138, 5.419, 18.761], [6.28, 0.404, 21.911], [4.52, 4.235, 22.565], [2.805, 9.232, 18.348], [3.408, 6.68, 24.09], [2.793, 4.21, 21.524], [5.094, 4.572, 15.221], [2.383, 7.557, 19.234], [8.443, 9.406, 22.989], [9.787, 0.94, 22.433], [4.384, 7.328, 18.247], [8.799, 2.535, 24.668], [10.006, 5.308, 15.483], [1.735, 5.774, 22.056], [4.355, 1.426, 23.114], [7.751, 3.009, 18.535], [5.778, 2.077, 14.738], [8.077, 1.064, 23.549], [7.444, 8.512, 18.565], [10.099, 9.422, 21.746], [8.201, 4.191, 23.763], [9.438, 2.608, 19.711], [3.869, 2.621, 20.566], [3.608, 10.484, 20.812], [2.358, 7.807, 22.846], [1.353, 9.738, 22.594], [4.722, 3.68, 18.972], [5.343, 5.819, 16.833], [9.404, 6.36, 13.461], [4.716, 0.48, 13.928], [6.157, 3.081, 17.332], [0.492, 7.684, 16.038], [4.828, 8.938, 13.448], [1.721, 5.901, 10.86], [2.35, 8.802, 15.781], [5.183, 10.264, 18.474], [10.287, 3.145, 15.297], [7.323, 5.678, 15.707], [7.396, 0.983, 15.895], [6.925, 8.293, 14.504], [1.779, 0.417, 15.516], [9.112, 7.78, 14.725], [1.339, 6.313, 17.927], [4.252, 2.832, 16.168], [0.774, 6.948, 13.09], [8.951, 1.926, 12.495], [3.867, 4.607, 17.374], [10.222, 9.364, 17.604]]}, "run_times": ["melt and quench of 2 cells with the learned potential PET-MAD, 64 runs (164 atoms): 2,066 to 5,312 s each on 4 vCPUs (AMD EPYC, Intel Xeon).", "r²SCAN relaxation, 128 runs (164 atoms): 88 to 698 s each on 16 vCPUs (AMD EPYC, Intel Xeon).", "HSE06 single point, 4 runs (164 atoms): 453 to 908 s each on 16 vCPUs (AMD EPYC, Intel Xeon)."]}